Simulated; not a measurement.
{"formula": "Bi3SbS6", "space_group": "P2_1/m", "property": "lattice thermal conductivity", "of": {"temperature_K": 300}, "method": {"name": "the phonons' Boltzmann equation with three-phonon, four-phonon and isotope scattering, and wave-like tunnelling between branches, on forces from r²SCAN+rVV10", "program": "The DFT code, phono3py 4.13 and FourPhonon 1.3, with our own scripts for the force constants", "known_error": "Our test against measurement left out runs that failed such a check."}, "notes": ["Bi and Sb are ordered here on sites with like surroundings, over which a real sample may mix them at random. The conductivity is the ordered model's. Scattering by disorder is left out, so the disordered alloy's may be several times lower, above all where it mixes unlike masses.", "An element's sites are numbered in the order in which the structure lists them.", "Wavevectors q are in the reciprocal axes of the conventional cell.", "The vibrations are calculated without spin–orbit coupling, which can shift them with such heavy atoms.", "The remaining notes are on the crystal's structure and ground state.", "Without spin–orbit coupling, the gap in r²SCAN+rVV10 of a compound of Pb, Bi or Po can be far wider than the real one, as it is in PbTe and Bi₂Te₃.", "With spin–orbit coupling a gap in r²SCAN+rVV10 is usually too narrow, so it needn't be nearer the real one than the gap without."], "caution": "Some of these results are doubtful; see the notes after them.", "structure": {"cell": {"a": 11.704, "b": 3.963, "c": 11.736, "beta": 107.53}, "sites": [["Bi", "2e", 0.0379, 0.25, 0.335], ["Bi", "2e", 0.4245, 0.25, 0.8485], ["Bi", "2e", 0.6555, 0.25, 0.571], ["Sb", "2e", 0.8138, 0.25, 0.0152], ["S", "2e", 0.0436, 0.25, 0.8898], ["S", "2e", 0.2293, 0.25, 0.2636], ["S", "2e", 0.3933, 0.25, 0.0678], ["S", "2e", 0.4298, 0.25, 0.6042], ["S", "2e", 0.7494, 0.25, 0.2005], ["S", "2e", 0.8746, 0.25, 0.5114]], "relaxed_in": "r²SCAN+rVV10", "starting_structure": "a calculated one from the Alexandria database"}, "values": {"conductivity_W_per_m_K": null}, "ground_state": {"method": "r²SCAN+rVV10", "program": "dft", "energy_above_hull_meV_per_atom": 32, "magnetic_order": "none"}, "notes_on_the_results": {"notes": ["The conductivity isn't settled, since much of the heat would pass by tunnelling between modes, which this method overestimates in a crystal of weakly bound layers, chains or molecules.", "The solution itself came to 0.98 W/(m K), as a mean over directions. That and the figures below may be far off, and count as no values. The force constants were fitted to the forces in 70 randomly displaced supercells, with Born charges found by perturbation theory with r²SCAN.", "By direction, the solution came to 0.82 W/(m K) along a, 1.57 along b and 0.55 along c. The lowest isn't settled, since much of it is tunnelling between modes, which this method overestimates across weakly bound layers or chains.", "The heat capacity is 1.51 MJ/(m³ K). In displacements as large as classical thermal motion's, the cubic forces are 19% of the harmonic ones. The strongest bonds set that figure, which says little of a loosely held atom. Over all the modes, most of which carry little heat, the phonons' widths are on average 7.1% of their frequencies. Four-phonon collisions make 15% of the scattering of those that carry the heat.", "Half of the heat is carried by phonons below 26 cm⁻¹, and nine tenths below 107, in a spectrum that reaches 309. Half is carried by free paths of over 11 nm, in modes that hold 1.1% of the heat capacity. Half is carried by phonons that are faster than 1.5 km/s, and half by those that live longer than 7.2 ps. These medians follow whichever modes still carry the heat, so more scattering can raise them.", "By frequency, in steps of 20 cm⁻¹ from zero, the shares of the heat are 38, 28, 12, 7, 4, 2, 2 and 2%, with 5% above 160. By branch, counted from the lowest at each wavevector, the first 6 carry 18, 19, 8, 14, 3 and 3%, and the other 54 together 34%.", "These are the 8 modes with the largest shares of the heat on this mesh of 325 wavevectors, each with its number of equivalent wavevectors, its frequency, speed and lifetime, and their joint share: branch 2 at q = (0, 0, 1/5), ×2, 9 cm⁻¹, 1.9 km/s, 65 ps, 3.1%; branch 4 at q = (0, 0, 1/5), ×2, 15 cm⁻¹, 2.5 km/s, 38 ps, 3.1%; branch 4 at q = (1/5, 0, 0), ×2, 19 cm⁻¹, 2.9 km/s, 25 ps, 2.8%; branch 2 at q = (0, 1/13, 0), ×2, 13 cm⁻¹, 2.0 km/s, 42 ps, 2.5%; branch 4 at q = (0, 1/13, 1/5), ×4, 27 cm⁻¹, 3.0 km/s, 8.8 ps, 2.0%; branch 1 at q = (1/5, 0, 0), ×2, 8 cm⁻¹, 1.6 km/s, 55 ps, 1.9%; branch 4 at q = (1/5, 0, −1/5), ×2, 20 cm⁻¹, 2.6 km/s, 20 ps, 1.8%; branch 1 at q = (0, 1/13, 0), ×2, 2 cm⁻¹, 1.7 km/s, 39 ps, 1.7%. The modes nearest Γ also stand for the longer waves that the mesh misses, so their shares, and those of the lowest frequencies, depend on the mesh.", "It would be 14% higher without four-phonon scattering, the same with one isotope of each element, and 2% lower by relaxation times, which treat every collision as resisting the flow. Tunnelling between modes gives 33% of it, or 0.32 W/(m K), which is left out of the shares of the heat above. Our own correction for the longest sound waves, which phono3py's mesh samples poorly, gives 9% of the conductivity. In grains of 100 nm, whose walls scatter every phonon, it is 0.86 W/(m K), or 88% as much. Of the heat in those grains, tunnelling aside, half is carried below 32 cm⁻¹ and nine tenths below 122, and the lowest three branches carry 41%. Tunnelling isn't calculated again for the mean values without four-phonon scattering, with one isotope of each element and in grains, but is held at 0.32 W/(m K).", "By the fitted force constants, the lowest optical mode at Γ is 15 cm⁻¹, moving the atoms mostly along b, with 74% of its kinetic energy on Bi (35% on Bi2 and 22% on Bi1) and 18% on S; and the lowest mode of the waves that double the cell, at q = (0, 0, 1/2), is 9 cm⁻¹, moving the atoms mostly along b, with 83% of its kinetic energy on Bi (45% on Bi1 and 38% on Bi3) and 15% on S. Under 40 cm⁻¹ the fit can be off by tens of cm⁻¹, and can hide a weak instability.", "At 300 K its phonons are strongly damped. Heat then also shifts their frequencies, which is left out, and can change the value by a third or more.", "In its harmonic spectrum, by frozen waves, a mode at Γ or on the zone's boundary is too soft, beside the calculation's noise, to be sure of its frequency or that it's real."]}, "run_times": {"this_property": ["Drawing of randomly displaced supercells: 1 s on 4 vCPUs (Intel Xeon).", "r²SCAN+rVV10 single point, 74 runs: from 14 s (60 atoms, 5 k-points) to 65 s (100 atoms, 2×2×2 k-mesh) on 16 vCPUs (AMD EPYC), summing to 33 min.", "r²SCAN DFPT permittivity and Born charges with their ground state (20 atoms, 48 k-points, further k-points of its own for the field's response): 11 min on 4 vCPUs (Intel Xeon 6975P-C).", "phono3py and FourPhonon, phonon Boltzmann transport with three-phonon scattering and randomly sampled four-phonon processes, after a fit of force constants to given forces (20 atoms, 325 three-phonon q-points): 6.7 min on 16 vCPUs (AMD EPYC).", "Together these used 11 vCPU-hours."]}}